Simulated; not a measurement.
{"formula": "Sr3BN3", "space_group": "P4/mmm", "property": "point defect", "of": {"defect": "N on B's site"}, "method": {"name": "r²SCAN supercell at one k-point, searched from several starting structures in PBEsol, relaxed in VASP, given its energies by single points in our DFT code, corrected for its size, and set against HSE06's band edges", "program": "VASP 6.6.1 for the supercells' structures, with our DFT code for their energies, our DFT code for the band edges and the permittivity, and pydefect 0.10.1 for the correction", "known_error": "This sort of defect wasn't checked systematically, but donors' levels deeper than 0.1 eV were 0.4 eV from measured ones on average, and anion vacancies' 0.6 eV; formation energies were 0.5 eV off for Schottky and Frenkel pairs, nearly all in halides, and a like calculation of neutral oxygen vacancies was 0.8 eV off. All those tests but the oxygen vacancies' had VASP's energies for the supercells, and not our DFT code's. The cells weren't relaxed again in our DFT code, which would usually change the energies only slightly."}, "notes": ["Charges from +2 to −2 were calculated, in a supercell of 56 atoms whose images lie 10.8 Å apart. There, at one mean-value k-point, away from Γ, VASP relaxed 13 defect structures with PBEsol, and then, with r²SCAN, the best at each charge that the defect held. A relaxation stops, often at its first step in the second functional, once it is predicted to gain under 4 meV more in the first or 8 meV in the second, and that gain is counted. One that runs out of steps may have up to 50 meV left. The size correction (after Kumagai and Oba) uses a static permittivity of 17 to 21 by axis.", "N₂ is taken as no richer than at 1000 K and 1 bar, and all else is at 0 K.", "Only the nearest neighbours are listed, so longer bonds may be left out."], "values": {"host_band_gap_eV": 1.33, "stable_charges": [0], "transition_levels": [], "formation_energy_with_fermi_level_at_valence_band_top_eV": {"0": 1.7, "-1": 3.03, "-2": 4.91}, "formation_energy_with_fermi_level_in_mid_gap_eV": 1.7, "growth_for_these_energies": {"favours_the_defect": "most", "chemical_potentials_from_elements_at_0_K_eV": {"N": -1.03, "B": -3.15}, "in_equilibrium_with": ["N₂ gas at 1000 K and 1 bar", "solid Sr₂N from the Materials Project"]}, "opposite_growth": {"chemical_potentials_from_elements_at_0_K_eV": {"N": -1.73, "B": -2.1}, "in_equilibrium_with": ["solid Sr₂N from the Materials Project", "solid Sr₃B₂N₄ from OQMD"], "adds_to_formation_energy_eV": 1.75}}, "structure": {"cell": {"a": 3.825, "c": 8.395}, "sites": [["Sr", "1a", 0, 0, 0], ["Sr", "2h", 0.5, 0.5, 0.2858], ["B", "1b", 0, 0, 0.5], ["N", "1c", 0.5, 0.5, 0], ["N", "2g", 0, 0, 0.3392]], "relaxed_in": "r²SCAN", "starting_structure": "a calculated one from the Open Quantum Materials Database"}, "ground_state": {"method": "r²SCAN", "program": "our DFT code", "energy_above_hull_meV_per_atom": 0, "magnetic_order": "none"}, "notes_on_the_results": {"notes": ["Aligned by the mean electrostatic potential, HSE06's valence-band top lies 0.42 eV below r²SCAN's, and its conduction-band bottom 0.02 eV above r²SCAN's, whose gap is 0.89 eV with the supercell's settings. Unless it is said below, a deep level stays put while those edges move, so its depth changes by that edge's shift.", "The formation energies and levels are from single points in our DFT code with r²SCAN, at the same k-point, on the structures that VASP relaxed: the perfect cell's and the defect's at charges of 0, −1 and −2. The elements' energies are our DFT code's too, as the chemical potentials are. The structures, the spins and the orbitals that decide which states count are VASP's. So are r²SCAN's own gap and band edges above.", "The defect is neutral at every Fermi level, with no level in the gap. No negative state was found to be stable in the gap (though −1 misses by under 0.01 eV).", "At a charge of 0, it has 2 N at 1.32 Å, where B had 2 N at 1.35 Å, and lies 0.6 Å off the site.", "At a charge of −2 it or the atoms near it can rearrange, but the best such structure that was found misses being stable by 0.56 eV where it comes nearest: it has 2 N at 1.49 Å, where B had 2 N at 1.35 Å, and lies 0.6 Å off the site.", "The remaining notes are on the crystal's structure and ground state.", "At its size, the gap in r²SCAN is typically 20 to 40% too narrow, by our tests, and can be under half the real one."]}, "run_times": {"this_property": ["Our DFT code, r²SCAN single point (7 atoms, 72 k-points): 6 s on 4 vCPUs (Intel Xeon).", "Our DFT code, HSE06 single point (7 atoms, 128 k-points): 18 s on 16 vCPUs (Intel Xeon).", "Our DFT code, r²SCAN single point with band energies (7 atoms, 144 k-points, bands at 4 k-points): 8 s on 4 vCPUs (Intel Xeon).", "Our DFT code, r²SCAN DFPT Γ-point phonons, permittivity and Born charges with their ground state (7 atoms, 192 k-points, 605-point k-mesh for the density and further k-points of its own for the field's response): 23 s on 16 vCPUs (AMD EPYC).", "pydefect, finite-size charge corrections, 12 runs: 1 to 3 s each on 4 vCPUs, summing to 23 s.", "Our DFT code, r²SCAN single point, 4 runs (56 atoms, 1 k-point): from 24 s (charged cell) to 85 s on 4 vCPUs (Intel Xeon), summing to 3.3 min.", "Its runs, timed or not, include those on the perfect crystal, and any on an element, but not those behind its hull of competing phases."]}}